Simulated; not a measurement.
{"formula": "Rb2Cd(SeO3)2", "space_group": "R-3m", "property": "point defect", "of": {"defect": "O vacancy"}, "method": {"name": "HSE06 supercell at one k-point, with the atoms held where r²SCAN left them after a search in PBEsol, and corrected for its size", "program": "VASP 6.6.1, with our DFT code for the band gap and the permittivities, and pydefect 0.10.1 for the correction", "known_error": "Seven anion vacancies' levels were 0.5 eV from measured ones on average."}, "notes": ["Charges from +2 to −2 were calculated, in a supercell of 66 atoms whose images lie 11.0 Å apart. There, at one mean-value k-point, away from Γ, VASP relaxed ten defect structures with PBEsol, and then, with r²SCAN, the best at each charge that the defect held. A relaxation stops, often at its first step in the second functional, once it is predicted to gain under 4 meV more in the first or 8 meV in the second, and that gain is counted. One that runs out of steps may have up to 50 meV left. The size correction (after Kumagai and Oba) uses a static permittivity of 5.0 to 9.0 by axis.", "Only the nearest neighbours are listed, so longer bonds may be left out.", "The remaining notes are on the crystal's structure and ground state.", "The gap in r²SCAN is typically 20 to 30% too narrow, by our tests."], "caution": "Some of these results are doubtful; see the notes after them.", "values": {"host_band_gap_eV": 5.45, "stable_charges": [2, 1, 0, -2], "further_charges_may_be_stable": true, "transition_levels": [{"charges": "+2/+1", "above_valence_band_eV": 1.05, "below_conduction_band_eV": 4.4}, {"charges": "+1/0", "above_valence_band_eV": 2.29, "below_conduction_band_eV": 3.16}, {"charges": "0/-2", "above_valence_band_eV": 4.77, "below_conduction_band_eV": 0.68}]}, "structure": {"cell": {"a": 5.756, "c": 19.718}, "sites": [["Rb", "6c", 0, 0, 0.1968], ["Cd", "3a", 0, 0, 0], ["Se", "6c", 0, 0, 0.3732], ["O", "18h", 0.1546, 0.8454, 0.5903]], "relaxed_in": "r²SCAN", "starting_structure": "a measured one from the Crystallography Open Database"}, "ground_state": {"method": "r²SCAN", "program": "our DFT code", "energy_above_hull_meV_per_atom": 0, "magnetic_order": "none"}, "notes_on_the_results": {"notes": ["VASP then ran HSE06 on five of the defect's structures and on the perfect cell, with the atoms held. Those are the states that were stable in r²SCAN or might become so, and the hybrid hasn't tested any other charge. The valence-band top is the perfect cell's highest level, moved by r²SCAN's step from its k-point to the true top, and the gap of 5.4 eV is HSE06's by our DFT code.", "As the Fermi level rises through the gap, the defect's charge goes from +2 to +1, then 0, then −2. (+2/+1) lies 1.05 eV above the valence-band top and 4.40 eV below the conduction-band bottom. (+1/0) lies 2.29 eV above the valence-band top and 3.16 eV below the conduction-band bottom. (0/−2) lies 4.77 eV above the valence-band top and 0.68 eV below the conduction-band bottom. It takes more than one electron at once, but there the charge −1 lies 0.01 eV higher, so near that a negative U isn't shown.", "Counting from the valence-band top, the study from r²SCAN's energies, in the same gap, has (+2/+1) at 0.90 eV; (+1/0) at 2.28 eV; (0/−1) at 4.66 eV; (−1/−2) at 4.69 eV.", "At a charge of +2, one O atom nearby moves 1.3 Å towards the site, and then has 2 Se at 1.90 Å and 1 Cd at 2.42 Å. At a charge of +1, with one unpaired electron and 96% of the atoms' spin on one Se and two O, its nearest Se (at first 1.70 Å away) moves about 0.15 Å inwards. At a charge of 0, its nearest Se (at first 1.70 Å away) moves about 0.15 Å inwards. At a charge of −2, its nearest Se (at first 1.70 Å away) moves about 0.3 Å inwards.", "At a charge of −2, HSE06 leaves a force of 0.7 eV/Å, net of any in the perfect cell, on an atom, so that state might gain up to some tenths of an eV by relaxing.", "In the study in r²SCAN, the last hole at a charge of +2 is bound hardly more deeply, if at all, than one that traps itself in the perfect crystal, which gains 0.88 eV with its self-interaction avoided. So it may belong or pass to the host, and that charge may not be stable. In the study in r²SCAN, the last electron at a charge of −2 is bound hardly more deeply, if at all, than one that traps itself in the perfect crystal, which gains 0.82 eV with its self-interaction avoided. So it may belong or pass to the host, and that charge may not be stable. HSE06 often makes so wide a gap too narrow, by a few tenths of an eV or, in the widest, by over 2 eV, so levels may lie further from one edge or both than is given, and one just inside the true gap may be missed."]}, "run_times": {"this_property": ["Our DFT code, r²SCAN single point (11 atoms, 4×4×4 k-mesh): 9 s on 4 vCPUs (Intel Xeon).", "Our DFT code, HSE06 single point with band energies (11 atoms, 36 k-points, bands at 3 k-points): 24 s on 16 vCPUs (Intel Xeon).", "Our DFT code, r²SCAN single point with band energies (11 atoms, 108 k-points, bands at 4 k-points): 11 s on 4 vCPUs (Intel Xeon).", "Our DFT code, r²SCAN DFPT Γ-point phonons, permittivity and Born charges with their ground state (11 atoms, 4×4×4 k-mesh, further k-points of its own for the field's response): 36 s on 16 vCPUs (Intel Xeon).", "pydefect, finite-size charge corrections, 16 runs: 2 to 5 s each on 4 vCPUs, summing to 37 s.", "Its runs, timed or not, include those on the perfect crystal, and the semilocal search for the defect's structures."]}}